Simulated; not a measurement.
{"formula": "Sr4CaTe5", "space_group": "I4/mmm", "property": "surface energy and band edges", "of": {"face": "(0 0 1)", "termination": "SrTe, with SrTe at 3.34 Å and CaTe at 6.58 Å beneath it as cut"}, "method": {"name": "r²SCAN+rVV10 on a slab, with HSE06 for the band edges that are marked so", "program": "dft", "known_error": "In our tests on ten faces, ionisation energies were on average 0.4 eV off in HSE06 and 0.8 in r²SCAN, and up to 1.1 and 1.7 too low (MgO), and seven faces' affinities 0.3 and 0.4 eV off on average, and up to 0.9 and 1.2; the surface energy is untested."}, "notes": ["The cut breaks 9.1 Sr–Te (3.34 Å) bonds per nm², for the two new faces together.", "The slab is bare and stoichiometric. A learned potential (PET-OMat) chose its cut and starting positions, from which r²SCAN+rVV10 relaxed it, with its middle held. A reconstruction may have been missed.", "The remaining notes are on the crystal's structure and ground state.", "The gap in r²SCAN+rVV10 is typically 20 to 30% too narrow, by our tests.", "With spin–orbit coupling a gap in r²SCAN+rVV10 is usually too narrow, so it needn't be nearer the real one than the gap without."], "values": {"surface_energy_J_per_m2": 0.43, "ionisation_energy_eV": 4.67, "electron_affinity_eV": 2.64, "ionisation_energy_hse06_eV": 4.86, "electron_affinity_hse06_eV": 2.46, "gap_at_face_eV": 2.03, "tensile_surface_stress_averaged_over_directions_N_per_m": 0.6, "outer_atoms_move_out_from_slab_middle_A": {"Sr": -0.09, "Te": 0.05}}, "structure": {"cell": {"a": 4.676, "c": 33.005}, "sites": [["Sr", "4e", 0, 0, 0.199], ["Sr", "4e", 0, 0, 0.4011], ["Ca", "2a", 0, 0, 0], ["Te", "2b", 0, 0, 0.5], ["Te", "4e", 0, 0, 0.0974], ["Te", "4e", 0, 0, 0.3002]], "relaxed_in": "r²SCAN+rVV10", "starting_structure": "a calculated one from the Alexandria database", "slab": {"atoms": 20, "thickness_A": 33.0, "surface_cell": {"a": 4.68, "b": 4.68, "gamma": 90.0}}}, "ground_state": {"method": "r²SCAN+rVV10", "program": "dft", "energy_above_hull_meV_per_atom": 10, "magnetic_order": "none"}, "notes_on_the_results": {"notes": ["The values leave out spin–orbit coupling, which takes the crystal's gap from 2.03 to 1.76 eV, and can move both band edges."]}, "run_times": {"this_property": ["The learned potential PET-OMat, first guess at the structure, which DFT may not use (10 atoms): 11 s on 4 vCPUs (AMD EPYC).", "The learned potential PET-OMat, screening and relaxations of candidate slabs, 3 runs (at most 128 atoms): from 25 s (1 face) to 4.0 min (14 faces) on 16 vCPUs (AMD EPYC), summing to 5.7 min.", "r²SCAN+rVV10 relaxation in a fixed cell (10 atoms, 16 k-points, cell with vacuum, 4 steps): 22 s on 4 vCPUs (AMD EPYC).", "r²SCAN+rVV10 relaxation in a fixed cell, 7 runs (cell with vacuum): from 6 s (20 atoms, 16 k-points, 2 steps) to 2.0 min (120 atoms, 3 k-points, 4 steps) on 16 vCPUs (AMD EPYC), summing to 6.1 min.", "r²SCAN+rVV10 single point, 8 runs: from 8 s (10 atoms, 25 k-points, cell with vacuum) to 38 s (40 atoms, 2 k-points, cell with vacuum) on 4 vCPUs (AMD EPYC), summing to 2.3 min.", "r²SCAN+rVV10 single point, 8 runs (cell with vacuum): from 17 s (40 atoms, 2 k-points) to 2.7 min (120 atoms, 4 k-points) on 16 vCPUs, summing to 8.5 min.", "r²SCAN+rVV10 single point with band energies, 4 runs (cell with vacuum): from 15 s (20 atoms, 25 k-points, bands at 17 k-points) to 8.2 min (120 atoms, 4 k-points, bands at 10 k-points) on 16 vCPUs (AMD EPYC), summing to 14 min.", "r²SCAN+rVV10 single point with band energies (10 atoms, 25 k-points, bands at 1 k-point): 9 s on 4 vCPUs (AMD EPYC).", "HSE06 single point with band energies (10 atoms, 25 k-points, bands at 3 k-points): 15 s on 16 vCPUs (AMD EPYC).", "HSE06 single point, 4 runs (cell with vacuum): from 6 s (10 atoms, 9 k-points) to 8.3 min (80 atoms, 2 k-points) on 16 vCPUs, summing to 10 min.", "Together these used 12 vCPU-hours.", "These runs were for 4 cuts of its faces together."]}}